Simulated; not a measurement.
{"material": "amorphous C₇₂Si₂₀H₈ at 2.715 g/cm³", "nominal_atomic_percent": {"C": 72.0, "H": 8.0, "Si": 20.0}, "how_its_cells_were_made": "Learned potentials (NEPs) cooled 6 melts of about 106 atoms (starting temperature 4000 K) at 8.8 to 140 K/ps, at the stated density. Of several coolings of each, the amorphous one of lowest energy was annealed by the learned potential PET-MAD. The amorphous ones were 3 from NEP89. VASP, in r²SCAN+rVV10 without spin, then relaxed each glass's atoms at 0 K. Springs hindered gas molecules from forming while it was hot. The density is an input. So fast a quench leaves far more dangling bonds than a real film has, and the composition may really crystallise or unmix.", "cells": 3, "density": {"method": "It's an input.", "g_per_cm3": 2.72}, "pressure": {"method": "The static pressure at that density, in r²SCAN+rVV10 by our DFT code.", "known_error": "It was within 1.5 GPa of VASP's in 19 films. It depends on the quench, and isn't a prediction of a deposited film's stress.", "gpa": 5.1}, "thermal_conductivity": {"method": "Calculated by the harmonic theory of Allen and Feldman, in r²SCAN+rVV10 without spin, by our plane-wave PAW DFT code. That relaxed each cell's atoms again at its volume, to 0.003 eV/Å, and found its force constants by perturbation theory, at 500 eV and the k-point (¼, ¼, ¼). They were interpolated to 4×4×4 wavevectors. The long-ranged forces of the Born charges are left out in every cell, where the filled and empty levels at that k-point, which may be a defect's, lie within 0.5 eV, and the levels there are smeared by 0.05 eV. A mode's diffusivity sums its couplings to the others by the heat flux, and we gave that sum's delta function a Gaussian's standard deviation of 2.2 to 2.3 meV, which is four spacings of the lower half of the modes. The modes have Bose–Einstein statistics, and the structure is frozen at every temperature. Anharmonicity, the long free paths of sound waves, any electrons' heat and a film's interfaces are left out.", "known_error": "It failed its check, and can read far too low. For 17 films of silicon nitride, silicon and carbon at room temperature, it gave a median 0.7 of the measured value, and 0.4 to 1.0 for eight in ten. It told them apart no better than one constant does. Hydrogenated silicon came out at a third of the measured value, and a bulk diamond-like carbon at under a tenth. Three carbon films read 0.8 to 1.5 at room temperature, and 0.4 to 0.9 at 100 K.", "numerical_tests": "In tests on ten networks' cells, more k-points moved the value at 300 K by 1% or less, and the Born charges' forces by up to 3%. Twice the atoms raised silicon's by 11%. VASP's force constants, with our own sum, agreed within about 1% in one cell.", "cautions": ["Some of these results are doubtful; see the notes after them."], "at_300_k_w_per_m_k": 1.21, "its_standard_error_over_the_cells": 0.02, "by_cell_at_300_k_w_per_m_k": {"1": 1.22, "2": 1.18, "3": 1.23}, "thermal_diffusivity_at_300_k_mm2_per_s": 0.591, "by_temperature_w_per_m_k": {"100 K": 0.401, "150 K": 0.668, "200 K": 0.892, "250 K": 1.07, "300 K": 1.21, "400 K": 1.4, "500 K": 1.53, "600 K": 1.6}, "notes_on_the_results": {"cautions": ["In every cell, halving or doubling the Gaussian changes the value at 100 K by 13 to 23%."]}}, "minimum_thermal_conductivity": {"method": "Cahill and Pohl's formula, for comparison, with the speeds of sound from Voigt's averages of VASP's r²SCAN+rVV10 elastic constants. For those a learned potential proposed how the ions follow a strain.", "known_error": "For 17 films, the value at 300 K was a median 0.75 of the measured one, and 0.55 to 1.5 for eight in ten. It told them apart no better than one constant does.", "longitudinal_and_transverse_speeds_km_per_s": [11.3, 6.66], "at_300_k_w_per_m_k": 1.8, "at_high_temperature_w_per_m_k": 3.2}, "thermodynamics": {"method": "Our harmonic sums over the same r²SCAN+rVV10 modes of our DFT code, at constant volume.", "known_error": "They weren't checked against measurements. They leave out anharmonicity, expansion, the glass transition and the configurational entropy.", "heat_capacity_j_per_g_k": {"100 K": 0.15, "150 K": 0.304, "200 K": 0.463, "250 K": 0.615, "300 K": 0.754, "400 K": 0.983, "500 K": 1.15, "600 K": 1.28}, "vibrational_entropy_at_300_k_j_per_k_and_mole_of_atoms": 7.26, "zero_point_energy_mev_per_atom": 151.0}, "vibrations": {"method": "Our sums over the same harmonic r²SCAN+rVV10 modes and Allen–Feldman diffusivities of our DFT code, with the cells pooled. A participation ratio is 1 where all atoms share a mode's energy equally.", "known_error": "They weren't checked against measurements. In four cells of various glasses, VASP's wavenumbers agreed within about 5 cm⁻¹ (root mean square). So small a cell describes the lowest band poorly, and overstates a localised mode's participation ratio.", "columns": ["per cent of the modes", "their mean diffusivity in mm²/s", "per cent of the conductivity at 300 K", "their mean participation ratio at Γ"], "by_wavenumber_per_cm": {"0 to 200": [4.9, 1.323, 24.4, 0.22], "200 to 400": [16.2, 0.724, 38.6, 0.32], "400 to 600": [18.2, 0.496, 22.7, 0.39], "600 to 800": [16.9, 0.346, 9.8, 0.36], "800 to 1000": [13.9, 0.231, 3.4, 0.24], "1000 to 1200": [12.3, 0.146, 1.1, 0.19], "1200 to 1400": [9.1, 0.061, 0.2, 0.12], "1400 to 1600": [5.6, 0.032, 0.0, 0.08], "1600 to 1800": [0.3, 0.01, 0.0, 0.05], "2000 to 2200": [0.1, 0.0, 0.0, 0.01], "2400 to 2600": [0.2, 0.0, 0.0, 0.01], "2600 to 2800": [0.2, 0.003, 0.0, 0.01], "2800 to 3000": [1.1, 0.0, 0.0, 0.01], "3000 to 3200": [0.9, 0.001, 0.0, 0.01], "3200 to 3400": [0.2, 0.0, 0.0, 0.02]}}, "notes_on_the_results": {"remarks": ["3 of the 6 melts ended with crystallites or stacked layers, and are left out."]}, "run_times": ["r²SCAN+rVV10 relaxation, perturbation theory and Allen–Feldman sums in our DFT code, 3 runs (104 to 109 atoms): 302 to 375 s each on 16 vCPUs (AMD EPYC)."]}